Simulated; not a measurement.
{"formula": "C14H8N2O4", "space_group": "Pc", "property": "band gap under pressure", "method": {"name": "r²SCAN+rVV10, from cells of slightly less and more volume with the shape and atoms relaxed, at 0 K", "program": "dft", "known_error": "In our tests of r²SCAN on nine mostly stiff crystals without moments, the gap's dE/d ln V was on average 1.0 eV from the measured one and its dE/dP 7 meV per GPa, though a soft crystal's error per GPa can be many times that."}, "notes": ["Its molecules, chains or layers are only weakly bound to one another, so the modulus, and any slope per GPa, is rough.", "The remaining notes are on the crystal's structure and ground state.", "In a crystal of molecules, the gap in r²SCAN+rVV10 was typically 35 to 45% narrower than by G₀W₀ in our tests."], "structure": {"cell": {"a": 6.598, "b": 3.601, "c": 23.713, "beta": 101.1}, "sites": [["C", "2a", 0, 0.0423, 0], ["C", "2a", 0.0631, -0.0162, 0.563], ["C", "2a", 0.0983, 0.0889, 0.6793], ["C", "2a", 0.2466, 0.1177, 0.0983], ["C", "2a", 0.262, 0.06, 0.1572], ["C", "2a", 0.3556, 0.1051, 0.3652], ["C", "2a", 0.4424, 0.2537, 0.3214], ["C", "2a", 0.4749, 0.053, 0.4197], ["C", "2a", 0.6518, 0.3395, 0.3332], ["C", "2a", 0.683, 0.1519, 0.4305], ["C", "2a", 0.7317, 0.23, 0.5367], ["C", "2a", 0.7755, 0.2923, 0.3871], ["C", "2a", 0.9005, 0.1371, 0.585], ["C", "2a", 0.9134, 0.1903, 0.6433], ["H", "2a", 0.1133, 0.1304, 0.7252], ["H", "2a", 0.1942, 0.027, 0.357], ["H", "2a", 0.3719, 0.2382, 0.0809], ["H", "2a", 0.3517, 0.3033, 0.279], ["H", "2a", 0.4038, 0.1342, 0.1862], ["H", "2a", 0.4067, 0.0655, 0.9536], ["H", "2a", 0.787, 0.3073, 0.6606], ["H", "2a", 0.9356, 0.3759, 0.3952], ["O", "2a", 0.0906, 0.176, 0.9651], ["O", "2a", 0.5697, 0.3867, 0.5369], ["O", "2a", 0.6306, 0.4081, 0.7429], ["O", "2a", 0.9338, 0.4614, 0.7968], ["N", "2a", 0.7454, 0.4994, 0.2879], ["N", "2a", 0.8, 0.1124, 0.4865]], "relaxed_in": "r²SCAN+rVV10", "starting_structure": "a measured one from the Crystallography Open Database"}, "values": {"gap_slope_with_pressure_meV_per_GPa": -215, "gap_slope_with_log_volume_eV": 2.73, "least_direct_gap_slope_with_log_volume_eV": 2.35, "hydrostatic_bulk_modulus_GPa": 12.7}, "ground_state": {"method": "r²SCAN+rVV10", "program": "dft", "energy_above_hull_meV_per_atom": 346, "band_gap_eV": 2.18, "magnetic_order": "none"}, "notes_on_the_results": {"notes": ["With 2% less and more volume (steps of 0.02 in ln V), and the shape and atoms relaxed, the pressure changes by +0.27 and −0.23 GPa, which is a bulk modulus of 12.7 GPa. Each 1% of volume changes a by 0.39%, b by 0.51% and c by 0.09%, and the angles too.", "The r²SCAN+rVV10 gap changes by −55 meV when squeezed and by +54 meV when stretched, so dE/d ln V is 2.73 eV and dE/dP is −215.2 meV per GPa.", "The least direct gap changes by −48 meV when squeezed and by +46 meV when stretched, so its dE/d ln V is 2.35 eV and its dE/dP is −185.6 meV per GPa."]}, "run_times": {"this_property": ["r²SCAN+rVV10 relaxation in a fixed cell, 9 runs (56 atoms, 80 k-points): from 51 s (3 steps) to 4.3 min (10 steps) on 16 vCPUs (Intel Xeon), summing to 18 min.", "r²SCAN+rVV10 single point with band energies, 3 runs (56 atoms, 20 k-points, bands at 25 k-points): 21 to 35 s each on 16 vCPUs (Intel Xeon), summing to 78 s.", "Together these used 5.0 vCPU-hours."]}}